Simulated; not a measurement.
{"fragment": "O2", "formula": "O2", "covered_by": "PF3*, 3 in the cell, or 2.9 a nm²", "face": "Ru(0001)", "about": "Part of a network of reactions for the thermal atomic layer deposition of Ru on itself. The slab was cut from the crystal at rev-vdW-DF2's lattice (a = 2.711, c = 4.276 Å), and is 6.4 Å thick, with its lowest 50% of atoms held. In rev-vdW-DF2's tests of this slab with Cl, CO and an adatom, a finer k-mesh than the energies' moved an energy of adsorption by up to 0.01 eV (0.5%), a wider cell (where the site was the same) by 0.01 eV (0.6%), and more held layers by 0.07 eV (3.3%), where the percentages are of those energies' mean size.", "method": "Plane-wave PAW DFT in our DFT code. rev-vdW-DF2 made the structures and vibrations, from starts that learned potentials proposed, and r²SCAN+rVV10, optB88-vdW and RPBE are single points on those structures. optB88-vdW is close kin to rev-vdW-DF2, so their agreement shows little. RPBE has no dispersion, so it binds large fragments too weakly, to the slab and to each other. A star marks what is adsorbed. Energies are electronic, with no zero-point energy unless they say so. PET-MAD ran with D3 dispersion. The slab is Ru64, with its lowest 32 atoms held, in a cell of 1.02 nm² by 22.5 Å, with a dipole correction. Its k-mesh is 2×2 shifted for structures and 3×3 shifted for energies, which are extrapolated from a Gaussian smearing of 0.2 eV. Each energy had a search for lower electronic states. rev-vdW-DF2's also tested for a magnet, and the other methods have spin only where it found one. In a bond or a structure the slab's atoms are marked (s) and the layer's (l), and z is from the slab's highest atom under the layer alone. Atoms count as bonded within 1.22 times the sum of their covalent radii plus 0.1 Å, and hollows of different stacking aren't told apart. Wavenumbers are with the slab held still, so by the reduced mass the stretch of a bond to one of its atoms is too low, by up to about half where that atom is much the lighter. The layer is held still too, so the stretch of a heavy atom's bond to one of its light atoms can be several times too low. The layer's copies are spectators, and whatever the equation names is added to them. Every structure has that same count, which stay whole on the slab but are arranged anew, and its energy is taken against the layer alone, as its own search arranged it, which needn't be the lowest way. What is added can squeeze the spectators into the rest of a small cell, which can cost more than on a wide face at this coverage. Only a metal atom that is added, bare or in a complex, may bond to spectators, and not if one of its ligands is their like. Any other bond to one counts as another species, and so as another step. Whether such a layer would form, or last at a process's temperature, isn't tested here.", "the_layer_alone_in_rev-vdW-DF2": {"copies_by_their_bonds": {"P to 1 Ru": 3}}, "known_errors": ["Against 9 binding energies of H, O and small molecules on Ru, Rh and Ir, derived from measurements, the mean absolute error was 0.33 eV (29% of the mean size) in rev-vdW-DF2, 0.49 (43%) in r²SCAN+rVV10, 0.33 (29%) in optB88-vdW and 0.29 (25%) in RPBE. In rev-vdW-DF2, all of them were too strong. RPBE's error is mostly that of NH₃ and two alkanes, which it binds too weakly or not at all. In rev-vdW-DF2, 7 differences between them of over 0.2 eV (0.61 on average) were 25% off, and 100% had the right sign. So rev-vdW-DF2 missed our pass mark (0.2 eV and 25%, with differences under 50% off and 85% right in sign). Trends between faces are barely tested. No measured case had a halogen, a precursor or a large ligand, or was on Mo or a compound.", "That check is of clean faces. Among spectators only two values were checked, water's binding among O on Ru and CO's barrier to burning among O on Rh (with 0.44 of a layer, against the measured 0.5), and the mean absolute error was 0.18 eV (20% of the mean size) in rev-vdW-DF2, 0.33 (37%) in r²SCAN+rVV10, 0.18 (21%) in optB88-vdW and 0.27 (30%) in RPBE. These are too few for a pass.", "A lower arrangement may exist. A fragment that is no step's reactant has seldom had such a start.", "Of 161 random states and tops on covered faces, a search twice as long from another seed found one lower by over 0.1 eV for 29 (18%), by 1.12 eV at most, and only a higher one for 25. It found one for 1 of the 2 that had none.", "In 14 random cases with no spin in the narrower cells, VASP's r²SCAN+rVV10 gave the saddles' heights over their two ends within 0.008 eV of this program's on average (1.0% of their mean size), and 0.04 eV at worst."], "search": "The learned potential PET-MAD relaxed 56 starts, and then 32 changes to the lowest. The starts brought the free molecule down onto the layer or into a hole in it, or took its poses from the clean face, so a lower form may lie behind a barrier. One more had DFT's state on the clean face, held while the spectators settled. Some were set aside, as it broke up (5 starts). Another learned potential relaxed the lowest again. DFT relaxed 6 of the proposed structures.", "reaction": "O2(g) → O2*", "its_energy_eV": {"covered": {"rev-vdW-DF2": -2.24, "r²SCAN+rVV10": -2.18, "optB88-vdW": -2.29, "RPBE": -1.39, "range": "0.90 eV, 44% of their mean size (0.11 eV without RPBE)", "signs": "agree"}}, "in_rev-vdW-DF2": {"bonded": "O to 2 Ru; O to 1 Ru", "bonds_to_the_slab_Å": {"O1–Ru(s)": [2.09, 2.1], "O2–Ru(s)": [1.95]}, "own_bonds_Å": {"O1–O2": 1.5}, "bader_charge_e": -0.89, "bader_charges_e": {"O1": -0.47, "O2": -0.42}, "work_function_eV": {"the_layer_alone": 5.68, "with_it": 5.81}, "wavenumbers_cm-1": "102 211 252 286 457 544", "to_the_nearest_spectators_Å": ["O1–F(l) 3.04", "O1–P(l) 3.77", "O2–F(l) 4.21"], "structure_Å": "O1 0.00 0.00 1.55; O2 1.29 -0.73 1.77; Ru(s) -0.83 -1.06 -0.07; Ru(s) 0.49 1.23 -0.07; Ru(s) 1.88 -1.10 -0.06; F(l) -2.56 -0.54 3.09; P(l) -0.84 3.62 2.20; F(l) 3.78 2.44 2.97"}, "notes": ["So that value says nothing of the layer's effect, and isn't given."], "doubts": ["Some of these results are doubtful; see the notes after them."], "notes_on_the_results": {"doubts": ["In rev-vdW-DF2 3 of 6 starts of O2* didn't stay as they were. The lowest of those became 2 O*, 3.29 eV below the given state, which may be short-lived."]}, "run_times": ["a search for a fragment's layers with the learned potential PET-MAD (96 atoms): 1,696 s on 16 vCPUs (AMD EPYC).", "anneals by molecular dynamics, and relaxations with a learned potential, and not DFT (76 atoms): 89 s on one shared H100.", "relaxations with a learned potential, and not DFT, 2 runs (76 to 78 atoms): 1 to 2 s each on one shared H100.", "rev-vdW-DF2 relaxation of a slab in our DFT code, 10 runs (76 to 78 atoms): 71 to 865 s each on 16 vCPUs (AMD EPYC, Intel Xeon).", "rev-vdW-DF2 single point on a slab in our DFT code, with a search for lower electronic states, 3 runs (76 to 78 atoms): 54 to 930 s each on 16 vCPUs (AMD EPYC, Intel Xeon).", "a search for a fragment's poses with the learned potential PET-MAD (66 atoms): 117 s on 16 vCPUs (AMD EPYC).", "a search for a fragment's poses among spectators with the learned potential PET-MAD (78 atoms): 251 s on 16 vCPUs (Intel Xeon).", "a search for spectators' places around a held fragment with the learned potential PET-MAD (78 atoms): 177 s on 16 vCPUs (Intel Xeon).", "r²SCAN+rVV10 single point on a slab in our DFT code, with a search for lower electronic states, 2 runs (76 to 78 atoms): 126 to 427 s each on 16 vCPUs (AMD EPYC, Intel Xeon).", "optB88-vdW single point on a slab in our DFT code, with a search for lower electronic states, 2 runs (76 to 78 atoms): 47 to 201 s each on 16 vCPUs (AMD EPYC, Intel Xeon).", "RPBE single point on a slab in our DFT code, with a search for lower electronic states, 2 runs (76 to 78 atoms): 32 to 54 s each on 16 vCPUs (AMD EPYC, Intel Xeon).", "rev-vdW-DF2 force constants of an adsorbate by finite differences in our DFT code (78 atoms): 258 s on 16 vCPUs (Intel Xeon)."]}